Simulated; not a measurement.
{"formula": "Cs2Cr4O13", "space_group": "P2_1/c", "property": "electric field gradients and quadrupole couplings", "method": {"name": "r²SCAN", "program": "dft", "known_error": "In our tests on 74 crystals, 83 quadrupole couplings of various elements lay typically 10% from the measured ones, and within 25% four times in five, though small ones can be far off."}, "notes": ["The gradients are for atoms at rest. Vzz is the tensor's principal value of largest size. A coupling is the size of eQVzz/h, for the isotope's tabulated quadrupole moment Q (Stone, IAEA, INDC(NDS)-0833, 2021). A site's number counts its element's sites in the structure's order.", "The remaining notes are on the crystal's structure and ground state.", "The gap in r²SCAN is typically 20 to 30% too narrow, by our tests."], "caution": "Some of these results are doubtful; see the notes after them.", "values": {"sites": {"Cs1": {"Vzz_1e21_V_per_m2": -3.88, "asymmetry": 0.52, "isotope": "133Cs", "quadrupole_coupling_size_MHz": 0.322, "highest_NQR_line_MHz": 0.067}, "Cs2": {"Vzz_1e21_V_per_m2": 6.04, "asymmetry": 0.39, "isotope": "133Cs", "quadrupole_coupling_size_MHz": 0.501, "highest_NQR_line_MHz": 0.106}, "Cr1": {"Vzz_1e21_V_per_m2": 5.24, "asymmetry": 0.14, "isotope": "53Cr", "quadrupole_coupling_size_MHz": 19.0, "highest_NQR_line_MHz": 9.54}, "Cr2": {"Vzz_1e21_V_per_m2": 3.28, "asymmetry": 0.67, "isotope": "53Cr", "quadrupole_coupling_size_MHz": 11.9, "highest_NQR_line_MHz": 6.37}, "Cr3": {"Vzz_1e21_V_per_m2": 5.05, "asymmetry": 0.05, "isotope": "53Cr", "quadrupole_coupling_size_MHz": 18.3, "highest_NQR_line_MHz": 9.17}, "Cr4": {"Vzz_1e21_V_per_m2": -2.62, "asymmetry": 0.64, "isotope": "53Cr", "quadrupole_coupling_size_MHz": 9.49, "highest_NQR_line_MHz": 5.06}, "O1": {"Vzz_1e21_V_per_m2": -5.62, "asymmetry": 0.81, "Vzz_axis": "at 90° to its shortest bond (to Cr)", "isotope": "17O", "quadrupole_coupling_size_MHz": 3.48, "highest_NQR_line_MHz": 0.95}, "O2": {"Vzz_1e21_V_per_m2": -5.21, "asymmetry": 0.63, "Vzz_axis": "at 74° to its shortest bond (to Cr)", "isotope": "17O", "quadrupole_coupling_size_MHz": 3.22, "highest_NQR_line_MHz": 0.906}, "O3": {"Vzz_1e21_V_per_m2": -5.38, "asymmetry": 0.77, "Vzz_axis": "at 89° to its shortest bond (to Cr)", "isotope": "17O", "quadrupole_coupling_size_MHz": 3.33, "highest_NQR_line_MHz": 0.915}, "O4": {"Vzz_1e21_V_per_m2": 5.55, "asymmetry": 0.45, "Vzz_axis": "at 20° to its shortest bond (to Cr)", "isotope": "17O", "quadrupole_coupling_size_MHz": 3.44, "highest_NQR_line_MHz": 0.995}, "O5": {"Vzz_1e21_V_per_m2": -5.31, "asymmetry": 0.78, "Vzz_axis": "at 90° to its shortest bond (to Cr)", "isotope": "17O", "quadrupole_coupling_size_MHz": 3.29, "highest_NQR_line_MHz": 0.901}, "O6": {"Vzz_1e21_V_per_m2": -5.75, "asymmetry": 0.81, "Vzz_axis": "at 88° to its shortest bond (to Cr)", "isotope": "17O", "quadrupole_coupling_size_MHz": 3.56, "highest_NQR_line_MHz": 0.972}, "O7": {"Vzz_1e21_V_per_m2": -4.98, "asymmetry": 0.3, "Vzz_axis": "at 75° to its shortest bond (to Cr)", "isotope": "17O", "quadrupole_coupling_size_MHz": 3.08, "highest_NQR_line_MHz": 0.91}, "O8": {"Vzz_1e21_V_per_m2": -5.25, "asymmetry": 0.34, "Vzz_axis": "at 76° to its shortest bond (to Cr)", "isotope": "17O", "quadrupole_coupling_size_MHz": 3.25, "highest_NQR_line_MHz": 0.955}, "O9": {"Vzz_1e21_V_per_m2": 5.68, "asymmetry": 0.44, "Vzz_axis": "at 21° to its shortest bond (to Cr)", "isotope": "17O", "quadrupole_coupling_size_MHz": 3.52, "highest_NQR_line_MHz": 1.02}, "O10": {"Vzz_1e21_V_per_m2": -5.49, "asymmetry": 0.8, "Vzz_axis": "at 89° to its shortest bond (to Cr)", "isotope": "17O", "quadrupole_coupling_size_MHz": 3.4, "highest_NQR_line_MHz": 0.928}, "O11": {"Vzz_1e21_V_per_m2": -5.29, "asymmetry": 0.77, "Vzz_axis": "at 90° to its shortest bond (to Cr)", "isotope": "17O", "quadrupole_coupling_size_MHz": 3.27, "highest_NQR_line_MHz": 0.899}, "O12": {"Vzz_1e21_V_per_m2": -5.23, "asymmetry": 0.45, "Vzz_axis": "at 74° to its shortest bond (to Cr)", "isotope": "17O", "quadrupole_coupling_size_MHz": 3.24, "highest_NQR_line_MHz": 0.936}, "O13": {"Vzz_1e21_V_per_m2": 5.8, "asymmetry": 0.76, "Vzz_axis": "at 28° to its shortest bond (to Cr)", "isotope": "17O", "quadrupole_coupling_size_MHz": 3.59, "highest_NQR_line_MHz": 0.987}}}, "structure": {"cell": {"a": 8.034, "b": 20.709, "c": 9.932, "beta": 123.82}, "sites": [["Cs", "4e", 0.0961, 0.2378, 0.502], ["Cs", "4e", 0.4106, 0.5994, 0.586], ["Cr", "4e", 0.055, 0.0765, 0.803], ["Cr", "4e", 0.2212, 0.053, 0.3584], ["Cr", "4e", 0.3861, 0.7241, 0.9501], ["Cr", "4e", 0.4382, 0.6048, 0.1863], ["O", "4e", 0.0464, 0.6152, 0.6211], ["O", "4e", 0.0556, 0.0975, 0.2207], ["O", "4e", 0.1288, 0.1253, 0.7218], ["O", "4e", 0.1329, 0.522, 0.8523], ["O", "4e", 0.2051, 0.7257, 0.3887], ["O", "4e", 0.2402, 0.0343, 0.9385], ["O", "4e", 0.2785, 0.5714, 0.2076], ["O", "4e", 0.3033, 0.0859, 0.5275], ["O", "4e", 0.3228, 0.6519, 0.0164], ["O", "4e", 0.4083, 0.2471, 0.9001], ["O", "4e", 0.4113, 0.7065, 0.8059], ["O", "4e", 0.42, 0.1484, 0.1616], ["O", "4e", 0.4207, 0.0456, 0.3329]], "relaxed_in": "r²SCAN", "starting_structure": "a measured one from the Crystallography Open Database"}, "ground_state": {"method": "r²SCAN", "program": "dft", "energy_above_hull_meV_per_atom": 18, "magnetic_order": "none"}, "notes_on_the_results": {"notes": ["By Löwdin's projections, O13's p orbital along the axis of Vzz holds 1.51 electrons, and the two across it 1.65 each on average; O6's p orbital along the axis of Vzz holds 1.65 electrons, and the two across it 1.48 each on average; O9's p orbital along the axis of Vzz holds 1.51 electrons, and the two across it 1.65 each on average. These counts move charge from anions to cations, so they compare only between sites with like neighbours, and to about 0.03 electron. In our tests an imbalance of under 0.2 electron followed the gradient poorly.", "Where the asymmetry is near 1, Vzz's sign and axis say little."]}, "run_times": {"this_property": ["r²SCAN single point with electric field gradients (76 atoms, 30 k-points): 64 s on 16 vCPUs (AMD EPYC).", "r²SCAN single point (76 atoms, 30 k-points): 2.8 min on 16 vCPUs (Intel Xeon).", "Together these used 61 vCPU-minutes."]}}